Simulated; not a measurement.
{"formula": "Al2Si4O11", "space_group": "P-1", "property": "point defect", "of": {"defect": "interstitial Al"}, "method": {"name": "r²SCAN+rVV10 supercell at one k-point, searched from several starting structures in PBEsol, corrected for its size, and set against HSE06's band edges", "program": "VASP 6.6.1, with our DFT code for the band edges and the permittivity, and pydefect 0.10.1 for the correction", "known_error": "This sort of defect wasn't checked systematically, but donors' levels deeper than 0.1 eV were 0.4 eV from measured ones on average, and anion vacancies' 0.6 eV; formation energies were 0.5 eV off for Schottky and Frenkel pairs, nearly all in halides, and a like calculation of neutral oxygen vacancies was 0.8 eV off."}, "notes": ["Charges from +3 to −1 were calculated, in a supercell of 68 atoms whose images lie 10.4 Å apart. There, at one mean-value k-point, away from Γ, VASP relaxed twelve defect structures with PBEsol, and then, with r²SCAN+rVV10, the best at each charge that the defect held. A relaxation stops, often at its first step in the second functional, once it is predicted to gain under 4 meV more in the first or 8 meV in the second, and that gain is counted. One that runs out of steps may have up to 50 meV left. The size correction (after Kumagai and Oba) uses a static permittivity of 4.1 to 5.8 by axis.", "The remaining notes are on the crystal's structure and ground state.", "The gap in r²SCAN+rVV10 is typically 20 to 30% too narrow, by our tests."], "caution": "Some of these results are doubtful; see the notes after them.", "structure": {"cell": {"a": 5.182, "b": 5.189, "c": 9.364, "alpha": 85.86, "beta": 79.27, "gamma": 61.36}, "sites": [["Al", "2i", 0.1879, 0.1873, -0.0002], ["Si", "2i", 0.2324, 0.5103, 0.7021], ["Si", "2i", 0.4129, 0.137, 0.2993], ["O", "1a", 0, 0, 0], ["O", "2i", 0.0613, 0.2812, 0.3687], ["O", "2i", 0.1163, 0.4895, 0.8749], ["O", "2i", 0.3998, 0.1813, 0.6319], ["O", "2i", 0.461, 0.6432, 0.6755], ["O", "2i", 0.449, 0.0757, 0.1259]], "relaxed_in": "r²SCAN+rVV10", "starting_structure": "a measured one from the Crystallography Open Database"}, "values": {"host_band_gap_eV": 6.12, "stable_charges": [3, 2, 1, 0, -1], "transition_levels": [{"charges": "+3/+2", "above_valence_band_eV": 1.59, "below_conduction_band_eV": 4.52}, {"charges": "+2/+1", "above_valence_band_eV": 1.93, "below_conduction_band_eV": 4.19}, {"charges": "+1/0", "above_valence_band_eV": 4.99, "below_conduction_band_eV": 1.13}, {"charges": "0/-1", "above_valence_band_eV": 5.4, "below_conduction_band_eV": 0.71}], "formation_energy_with_fermi_level_at_valence_band_top_eV": {"+3": -2.39, "+2": -0.8, "+1": 1.13, "0": 6.12, "-1": 11.52}, "formation_energy_with_fermi_level_in_mid_gap_eV": 4.19, "growth_for_these_energies": {"favours_the_defect": "most", "chemical_potentials_from_elements_at_0_K_eV": {"Al": -1.6}, "in_equilibrium_with": ["the phases into which the crystal would decompose, in its place", "elemental Si", "solid Al₂SiO₅ from the Materials Project"]}, "opposite_growth": {"chemical_potentials_from_elements_at_0_K_eV": {"Al": -6.83}, "in_equilibrium_with": ["the phases into which the crystal would decompose, in its place", "O₂ gas at 1000 K and 1 bar", "solid SiO₂ from the Materials Project"], "adds_to_formation_energy_eV": 5.22}, "unpaired_electrons": {"+3": 0, "+2": 1, "+1": 0, "0": 1, "-1": 0}, "capture_of_a_carrier": {"charge_before": 2, "captures": "electron", "zero_phonon_line_eV": 4.19, "relaxation_energy_eV": 2.02, "mean_phonon_energy_meV": null, "huang_rhys_factor": null, "classical_barrier_to_nonradiative_capture_eV": null, "emission_peak_if_radiative_eV": 2.17, "emission_width_at_300_K_eV": 0.84}}, "ground_state": {"method": "r²SCAN+rVV10", "program": "our DFT code", "energy_above_hull_meV_per_atom": 56, "magnetic_order": "none"}, "notes_on_the_results": {"notes": ["Aligned by the mean electrostatic potential, HSE06's valence-band top lies 0.84 eV below r²SCAN+rVV10's, and its conduction-band bottom 0.44 eV above r²SCAN+rVV10's, whose gap is 4.84 eV with the supercell's settings. Unless it is said below, a deep level stays put while those edges move, so its depth changes by that edge's shift.", "At a charge of +3, it has 5 O at 1.89 to 1.99 Å. At a charge of +2, with one unpaired electron and 61% of the atoms' spin on one Al, it has 4 O at 1.99 to 2.15 Å. At a charge of +1, it has 1 O at 1.82 Å. At a charge of 0, with one unpaired electron and 45% of the atoms' spin on one Al and one O, it has 1 O at 1.91 Å. At a charge of −1, it has 3 O at 2.06 to 2.50 Å, and one O atom has moved 1.0 Å away from it.", "These energies put the crystal 56 meV per atom above its competing phases of other formulas, so it is taken as level with them, which narrows the chemical potentials' range or fixes them. From its element at 0 K, whatever else that would form, it costs 1.60 eV less.", "At a charge of +2 the defect can capture an electron from the conduction-band bottom, which frees 4.19 eV. The atoms then rearrange, by 25.7 amu^½ Å in mass-weighted distance, and give 2.02 eV to phonons, so the emission peaks at 2.17 eV. Of that relaxation, 0.39 eV is the correction for the cell's size, mostly for the ions' polarisation beyond it. The motion and its forces are only those within the cell. An atom moves by 1.5 Å or more, so that distance is too long if a like site lies nearer. By the forces that set off that motion, the phonons' mean energy is 42 meV, and so the Huang–Rhys factor is 49. That makes the band 0.68 eV wide at half its height in the cold, and 0.84 eV at 300 K. The two states' parabolas cross 0.58 eV up, which is the classical barrier to capture without light. Any error in HSE06's gap passes into these energies. One pair of parabolas doesn't describe so long a move, so the phonons' energy, the Huang–Rhys factor and the barrier can't be trusted. In our tests in GaN, this method's emission peaks were 0.15 to 0.9 eV too low.", "O₂ is taken as no richer than at 1000 K and 1 bar, and all else is at 0 K. With the Fermi level less than 0.80 eV above the valence-band top its energy is below zero, so it would form until it had pushed the Fermi level back. No growth is in equilibrium with so unstable a crystal. Its own atoms' chemical potentials are on average 0.06 eV higher than those that are used, and one element's may be several times that, which would shift the formation energies, but not the levels.", "The size correction reaches 4.3 eV, so the energy at a charge of +3 and +2 is less sure. Each charge's spin was chosen in PBEsol, at a k-point that splits degenerate levels, so a higher one may be the true one. Only its likeliest places were calculated, so a lower one may have been missed. Only the nearest neighbours are listed, so longer bonds may be left out. HSE06 often makes so wide a gap too narrow, by a few tenths of an eV or, in the widest, by over 2 eV, so levels may lie further from one edge or both than is given, and one just inside the true gap may be missed. The edges' error also passes into the formation energies of charged states, and of those with a shallow or localised carrier."]}, "run_times": {"this_property": ["Our DFT code, r²SCAN single point (17 atoms, 60 k-points): 8 s on 4 vCPUs (AMD EPYC).", "Our DFT code, r²SCAN single point (17 atoms, 196 k-points): 7 s on 16 vCPUs (AMD EPYC).", "Our DFT code, r²SCAN single point with band energies, 2 runs (17 atoms): 7 s (60 k-points, bands at 132 k-points) and 7 s (108 k-points, bands at 4 k-points) on 16 vCPUs (AMD EPYC).", "Our DFT code, r²SCAN single point with band energies (17 atoms, 60 k-points, bands at 7 k-points): 7 s on 4 vCPUs (AMD EPYC).", "Our DFT code, HSE06 single point with band energies (17 atoms, 30 k-points, bands at 1 k-point): 54 s on 16 vCPUs (AMD EPYC).", "Our DFT code, r²SCAN DFPT Γ-point phonons, permittivity and Born charges with their ground state (17 atoms, 60 k-points, further k-points of its own for the field's response): 27 s on 16 vCPUs (AMD EPYC).", "pydefect, finite-size charge corrections, 16 runs: 2 to 3 s each on 4 vCPUs, summing to 39 s.", "Its runs, timed or not, include those on the perfect crystal, and any on an element, but not those behind its hull of competing phases."]}}